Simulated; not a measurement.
{"formula": "C6H5IO", "space_group": "P2_12_12_1", "property": "electric field gradients and quadrupole couplings", "method": {"name": "r²SCAN+rVV10", "program": "dft", "known_error": "In our tests on 74 crystals, 83 quadrupole couplings of various elements lay typically 10% from the measured ones, and within 25% four times in five, though small ones can be far off."}, "notes": ["The gradients are for atoms at rest. Vzz is the tensor's principal value of largest size. A coupling is the size of eQVzz/h, for the isotope's tabulated quadrupole moment Q (Stone, IAEA, INDC(NDS)-0833, 2021). A site's number counts its element's sites in the structure's order.", "Spin–orbit coupling is left out, which can move the gradients at and beside I. In our tests it moved some heavy elements' by next to nothing, and Bi's in Bi₂Se₃ by over half.", "Our tests had no ²H. Where water or a CH₃, NH₃ or NH₄ group turns, a measured coupling is an average, and can be far smaller.", "The remaining notes are on the crystal's structure and ground state.", "In a crystal of molecules, the gap in r²SCAN+rVV10 was typically 35 to 45% narrower than by G₀W₀ in our tests."], "caution": "Some of these results are doubtful; see the notes after them.", "values": {"sites": {"C1": {"Vzz_1e21_V_per_m2": 2.21, "asymmetry": 0.26}, "C2": {"Vzz_1e21_V_per_m2": -3.65, "asymmetry": 0.27}, "C3": {"Vzz_1e21_V_per_m2": 1.66, "asymmetry": 0.17}, "C4": {"Vzz_1e21_V_per_m2": -3.13, "asymmetry": 0.37}, "C5": {"Vzz_1e21_V_per_m2": 3.17, "asymmetry": 0.01}, "C6": {"Vzz_1e21_V_per_m2": 2.14, "asymmetry": 0.29}, "H1": {"Vzz_1e21_V_per_m2": 2.88, "asymmetry": 0.07, "isotope": "2H", "quadrupole_coupling_size_MHz": 0.199, "highest_NQR_line_MHz": 0.153}, "H2": {"Vzz_1e21_V_per_m2": 3.06, "asymmetry": 0.19, "isotope": "2H", "quadrupole_coupling_size_MHz": 0.212, "highest_NQR_line_MHz": 0.169}, "H3": {"Vzz_1e21_V_per_m2": 2.87, "asymmetry": 0.07, "isotope": "2H", "quadrupole_coupling_size_MHz": 0.198, "highest_NQR_line_MHz": 0.152}, "H4": {"Vzz_1e21_V_per_m2": 2.83, "asymmetry": 0.09, "isotope": "2H", "quadrupole_coupling_size_MHz": 0.196, "highest_NQR_line_MHz": 0.151}, "H5": {"Vzz_1e21_V_per_m2": 2.84, "asymmetry": 0.05, "isotope": "2H", "quadrupole_coupling_size_MHz": 0.197, "highest_NQR_line_MHz": 0.15}, "O": {"Vzz_1e21_V_per_m2": 14.6, "asymmetry": 0.92, "isotope": "17O", "quadrupole_coupling_size_MHz": 9.03, "highest_NQR_line_MHz": 2.42}, "I": {"Vzz_1e21_V_per_m2": 107, "asymmetry": 0.07, "Vzz_axis": "towards a neighbouring C", "isotope": "127I", "quadrupole_coupling_size_MHz": 1781, "highest_NQR_line_MHz": 534}}}, "structure": {"cell": {"a": 4.567, "b": 9.433, "c": 14.515}, "sites": [["C", "4a", 0.015, 0.3122, 0.1563], ["C", "4a", 0.0855, 0.5587, 0.0537], ["C", "4a", 0.0974, 0.0608, 0.3693], ["C", "4a", 0.1276, 0.9364, 0.319], ["C", "4a", 0.2007, 0.3144, 0.0804], ["C", "4a", 0.238, 0.4369, 0.0289], ["H", "4a", 0.013, 0.7161, 0.3039], ["H", "4a", 0.0483, 0.24, 0.4944], ["H", "4a", 0.1188, 0.5605, 0.4693], ["H", "4a", 0.2099, 0.1574, 0.3497], ["H", "4a", 0.1819, 0.781, 0.5612], ["O", "4a", 0.1236, 0.6769, 0.0001], ["I", "4a", 0.1263, 0.0645, 0.6966]], "relaxed_in": "r²SCAN+rVV10", "starting_structure": "a measured one from the Crystallography Open Database"}, "ground_state": {"method": "r²SCAN+rVV10", "program": "dft", "energy_above_hull_meV_per_atom": 210, "magnetic_order": "none"}, "notes_on_the_results": {"notes": ["Among the atoms of I, Vzz lies along 4 different directions.", "By Löwdin's projections, I's p orbital along the axis of Vzz holds 1.10 electrons, and the two across it 1.94 each on average. These counts move charge from anions to cations, so they compare only between sites with like neighbours, and to about 0.03 electron. In our tests such counts followed large changes of a gradient, but not always those of about 10%.", "Where the asymmetry is near 1, Vzz's sign and axis say little.", "The remaining notes are on the crystal's structure and ground state.", "Its volume ends 5% smaller than in the measured structure from which it began. The calculation leaves out thermal and zero-point expansion."]}, "run_times": {"this_property": ["r²SCAN+rVV10 single point with electric field gradients (52 atoms, 60 k-points): 25 s on 16 vCPUs (Intel Xeon).", "r²SCAN+rVV10 single point (52 atoms, 60 k-points): 37 s on 16 vCPUs (Intel Xeon).", "Together these used 17 vCPU-minutes."]}}